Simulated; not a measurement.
{"formula": "PbO2", "space_group": "I4_1/amd", "property": "band gap", "method": {"name": "HSE06, without phonons or spin–orbit coupling, but for the values that name the coupling", "program": "dft", "known_error": "In our tests on 27 semiconductors to which it gave under 1 eV, HSE06 missed the measured gap by 0.2 eV on average."}, "notes": ["HSE06's band edges were sought on its k-mesh, at points where the ground state's bands lie at or near their edges, and where its own levels pointed to a narrower gap. So a place that symmetry doesn't fix is usually taken from those bands, and is only rough.", "The change that spin–orbit coupling makes to the gap is from HSE06 made self-consistent with it.", "Coordinates of k are in the reciprocal axes of the conventional cell."], "caution": "The crystal's structure or ground state is in some doubt; see the notes after the results.", "structure": {"origin_choice": 2, "cell": {"a": 4.229, "c": 10.743}, "sites": [["Pb", "4a", 0, 0.75, 0.125], ["O", "8e", 0, 0.25, 0.0771]], "relaxed_in": "r²SCAN", "starting_structure": "a calculated one from the Open Quantum Materials Database"}, "values": {"band_gap_eV": 0.66, "gap_type": "indirect", "valence_top_at": "near k = (0.37, 0.03, 1)", "conduction_bottom_at": "Γ", "least_direct_gap_eV": 1.4, "least_direct_gap_at": "Γ", "band_gap_with_spin_orbit_eV": 0.68, "least_direct_gap_with_spin_orbit_eV": 1.44}, "measured": ["Measured on PbO2 (β, P42/mnm): optical gap 1.7 eV."], "ground_state": {"method": "r²SCAN", "program": "dft", "energy_above_hull_meV_per_atom": 76, "band_gap_eV": 0.17, "band_gap_with_spin_orbit_eV": 0.18, "magnetic_order": "none"}, "notes_on_the_results": {"notes": ["The coupling changes the ground state's gap by at most a third, and on average narrows its direct gaps by under a third of the least one, so the bands are taken not to be inverted by it.", "The remaining notes are on the crystal's structure and ground state.", "The crystal lies 76 meV per atom above another structure of this formula, a measured one (COD 9014175) in space group P4_2/mnm."]}, "run_times": {"this_property": ["HSE06 single point with band energies (6 atoms, 147 k-points, bands at 7 k-points): 13 s on 16 vCPUs (AMD EPYC).", "HSE06+SOC single point with band energies (6 atoms, 147 k-points, bands at 2 k-points): 60 s on 16 vCPUs (AMD EPYC).", "Together these used 19 vCPU-minutes."]}}